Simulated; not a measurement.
{"formula": "CaPd3Ge", "space_group": "P4mm", "property": "relaxed structure and formation energy", "method": {"name": "r²SCAN", "program": "dft", "known_error": "On alloys and other crystals with few anions or none in our tests, it missed measured formation enthalpies by 0.05 eV per atom and volumes by 1.5% on average. Its competing phases and elements may have used any of our builds. Put on one zero, their energies agreed within 0.13 meV per atom in nine of ten, but about one magnetic run in fifty ended in another state."}, "notes": ["A learned potential took the relaxation's first steps, and DFT finished it. No distortion of lower symmetry was looked for, except any that an order of spins or orbitals brings, so the crystal may be unstable against one.", "The hull is built from a list of measured and predicted phases of these elements, in the same method. Most of those were relaxed by a learned potential and then loosely by DFT, which in a few left the potential's cell as it was.", "In our tests the cohesive energies of 22 transition metals missed by 0.4 eV per atom on average, and a compound carries its elements' errors in proportion.", "The states at the Fermi level are averaged over about 0.1 eV.", "A label such as Pd1 counts that element's sites, in the structure's order.", "The formation energy is relative to fcc Ca, fcc Pd (ferromagnetic in r²SCAN, unlike the real metal; the moments lower that metal by about 10 meV per Pd atom) and diamond Ge.", "Our list of phases has no other structure of this formula, so none was compared."], "values": {"formation_energy_eV_per_atom": -0.696, "energy_above_hull_meV_per_atom": 20, "cohesive_energy_eV_per_atom": 4.35, "band_gap_eV": 0.0, "states_at_fermi_level_per_eV_per_atom": 0.23, "unenhanced_sommerfeld_coefficient_mJ_per_K2_per_mol_of_atoms": 0.54, "density_g_per_cm3": 7.74, "volume_Å3_per_atom": 18.54, "magnetic_order": "none", "dimensions_of_bonding": 3, "is_polar": true, "nearest_neighbours_Å": {"Pd–Ge": 2.36, "Ca–Pd": 3.01}, "neighbours": {"Ca": "12 Pd (4 at 3.01, 4 at 3.32 and 4 at 3.55 Å) and 4 Ge at 3.30 Å", "Pd1": "1 Ge at 2.36 Å, 4 Pd at 2.75 Å and 4 Ca at 3.01 Å", "Pd2": "2 Ge at 2.44 Å (114° apart), 6 Pd (2 at 2.75 and 4 at 2.90 Å) and 4 Ca (2 at 3.32 and 2 at 3.55 Å)", "Ge": "5 Pd (1 at 2.36 and 4 at 2.44 Å) and 4 Ca at 3.30 Å [1 more Pd at 3.15 Å]"}, "lowest_mixture_of_other_formulas": [{"formula": "Ca2Pd9Ge3", "space_group": "C2/c", "share_of_atoms": 0.4, "formation_energy_eV_per_atom": -0.659, "structure_is_from": "Alexandria"}, {"formula": "CaPd2Ge", "space_group": "Pnma", "share_of_atoms": 0.343, "formation_energy_eV_per_atom": -0.793, "structure_is_from": "Alexandria"}, {"formula": "Ca2Pd6Ge", "space_group": "R-3m", "share_of_atoms": 0.257, "formation_energy_eV_per_atom": -0.7, "structure_is_by_analogy": true}], "energy_above_that_mixture_meV_per_atom": 20}, "structure": {"cell": {"a": 4.103, "c": 5.508}, "sites": [["Ca", "1a", 0, 0, 0], ["Pd", "1b", 0.5, 0.5, 0.1428], ["Pd", "2c", 0.5, 0, 0.4747], ["Ge", "1b", 0.5, 0.5, 0.7152]], "relaxed_in": "r²SCAN", "before_relaxation": {"source": "a calculated one, made by putting other elements into a structure from the Materials Project or the Crystallography Open Database and relaxing it with the learned potential PET-OMat", "space_group": "P4mm", "cell": {"a": 4.134, "c": 5.593}, "sites": [["Ca", "1a", 0, 0, 0], ["Pd", "1b", 0.5, 0.5, 0.1352], ["Pd", "2c", 0.5, 0, 0.4682], ["Ge", "1b", 0.5, 0.5, 0.7089]]}}, "notes_on_the_results": {"notes": ["No lower state came from starting with parallel spins."]}, "run_times": {"relaxation_and_ground_state": ["The learned potential PET-MAD, first guess at the structure, which DFT may not use (5 atoms): 11 s on 4 vCPUs (AMD EPYC).", "r²SCAN single point, 5 runs (5 atoms): from 8 s (360 k-points, spin-polarised, light settings) to 14 s (864 k-points) on 4 vCPUs (AMD EPYC), summing to 53 s.", "r²SCAN relaxation, 2 runs (5 atoms, 5 steps): 13 s (392 k-points) and 19 s (864 k-points) on 4 vCPUs (AMD EPYC).", "r²SCAN single point with band energies (5 atoms, 490 k-points, bands at 205 k-points): 17 s on 4 vCPUs (AMD EPYC).", "Together these used 7.5 vCPU-minutes."]}}